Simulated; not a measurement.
{"formula": "Ba3Ir2H12", "space_group": "P-3m1", "property": "Mössbauer parameters", "of": {"nucleus": "193Ir"}, "method": {"name": "r²SCAN", "program": "dft", "known_error": "These runs use's own PAW data, which differ from the ground state's."}, "notes": ["Spin–orbit coupling is left out, which can move the gradients at and beside Ir. In our tests it moved some heavy elements' by next to nothing, and Bi's in Bi₂Se₃ by over half.", "The remaining notes are on the crystal's structure and ground state.", "The gap in r²SCAN is typically 20 to 30% too narrow, by our tests.", "With spin–orbit coupling a gap in r²SCAN is usually too narrow, so it needn't be nearer the real one than the gap without."], "structure": {"cell": {"a": 5.48, "c": 8.887}, "sites": [["Ba", "1a", 0, 0, 0], ["Ba", "2d", "1/3", "2/3", 0.3592], ["Ir", "2d", "1/3", "2/3", 0.7596], ["H", "6i", 0.1867, 0.8133, 0.6528], ["H", "6i", 0.4733, 0.5267, 0.8716]], "relaxed_in": "r²SCAN", "starting_structure": "a calculated one from the Materials Project"}, "values": {"sites": {"Ir": {"isomer_shift_mm_per_s": 0.47, "quadrupole_splitting_mm_per_s": -0.16, "Vzz_1e21_V_per_m2": -1.01, "asymmetry": 0, "Vzz_axis": "along c"}}}, "ground_state": {"method": "r²SCAN", "program": "dft", "energy_above_hull_meV_per_atom": 0, "magnetic_order": "none"}, "notes_on_the_results": {"notes": ["The parameters are for atoms at rest. Velocities are for the γ ray of 73 keV. The splitting has the sign of eQVzz, for the ground level's tabulated quadrupole moment Q of +751 mb (Stone, IAEA, INDC(NDS)-0833, 2021).", "By Löwdin's projections in the DFT code, Ir's d orbitals hold 7.99 electrons, and dxy + dx²−y² − (dxz + dyz)/2 − dz² is −0.01, with z along the axis of Vzz. These counts move charge from anions to cations, so they compare only between sites with like neighbours, and to about 0.03 electron. A positive imbalance makes Vzz more positive, but uneven p orbitals, which aren't counted, often outweigh it.", "The isomer shift is against Ir metal, from the density at the nucleus by a straight line that is fitted to the measured shifts of 7 sites. So few sites make the known error itself unsure, and five of them are complex ions, which we calculated in salts of our own choice."]}, "run_times": {"this_property": ["r²SCAN single point with electric field gradients (17 atoms, 240 k-points): 15 s on 4 vCPUs (Intel Xeon).", "r²SCAN single point (17 atoms, 240 k-points): 11 s on 4 vCPUs (AMD EPYC).", "Together these used 1.7 vCPU-minutes."]}}